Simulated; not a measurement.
{"formula": "LiAg2LaCl6", "space_group": "R3", "property": "effective masses", "method": {"name": "r²SCAN+rVV10 without spin–orbit coupling or phonons, as the bare bands' conductivity masses, averaged over each edge's carriers at 300 K", "program": "The DFT code and BoltzTraP2 26.3.1", "known_error": "In our tests against HSE06 with spin–orbit coupling, r²SCAN's mean masses were 8% off for the electrons of 12 semiconductors and 13% off for the holes of nine, which were mostly too light."}, "notes": ["A carrier's mass is the harmonic mean over directions.", "The distance to the next band is the least at one k-point, among the states within 0.1 eV of the edge.", "Spin–orbit coupling splits a degenerate valence top, and can make the holes' density-of-states mass lighter.", "The remaining notes are on the crystal's structure and ground state.", "r²SCAN+rVV10 puts Cu's and Ag's filled d levels too high, so such a compound's gap is typically 1 to 2 eV too narrow, and can close."], "caution": "The crystal's structure or ground state is in some doubt; see the notes after the results.", "structure": {"cell": {"a": 6.76, "c": 18.52}, "sites": [["Li", "3a", 0, 0, 0], ["Ag", "3a", 0, 0, 0.2011], ["Ag", "3a", 0, 0, 0.6947], ["La", "3a", 0, 0, 0.5], ["Cl", "9b", 0.0016, 0.3003, 0.0889], ["Cl", "9b", 0.0227, 0.6873, 0.5952]], "relaxed_in": "r²SCAN+rVV10", "starting_structure": "a calculated one from the Alexandria database"}, "values": {"electron_mass_mₑ": 0.57, "electron_masses_by_direction_mₑ": {"in the ab plane": 0.55, "along c": 0.62}, "electron_density_of_states_mass_mₑ": 0.54, "effective_density_of_conduction_states_at_300_K_per_cm3": 9.9e+18, "conduction_bottom_at": "Γ", "distance_to_the_next_conduction_band_eV": 0.21, "hole_mass_mₑ": 2.5, "hole_masses_by_direction_mₑ": {"in the ab plane": 3.0, "along c": 1.8}, "hole_density_of_states_mass_mₑ": 11, "effective_density_of_valence_states_at_300_K_per_cm3": 8.8e+20, "valence_top_at": "Γ", "distance_to_the_next_valence_band_eV": 0.0}, "ground_state": {"method": "r²SCAN+rVV10", "program": "dft", "energy_above_hull_meV_per_atom": 75, "magnetic_order": "none"}, "notes_on_the_results": {"notes": ["Two bands meet at the valence top, to within 5 meV.", "The remaining notes are on the crystal's structure and ground state.", "The crystal's relaxation moved far from the starting structure."]}, "run_times": {"this_property": ["r²SCAN+rVV10 single point with band energies, 2 runs (10 atoms, 50 k-points): 11 s (bands at 1 k-point) and 24 s (bands at 40 k-points) on 4 vCPUs (Intel Xeon).", "r²SCAN+rVV10 single point with band energies, 4 runs (10 atoms, 50 k-points): from 13 s (bands at 263 k-points) to 24 s (bands at 284 k-points) on 16 vCPUs (Intel Xeon), summing to 73 s.", "BoltzTraP2, band interpolation and Boltzmann transport (10 atoms, 11 bands, 555 irreducible k-points): 7 s on 4 vCPUs (AMD EPYC).", "Together these used 22 vCPU-minutes."]}}